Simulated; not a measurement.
{"formula": "ZnCO3", "space_group": "R-3c", "property": "relaxed structure and ground state", "method": {"name": "AM05", "program": "VASP 6.6.1", "in_general": "The crystal is relaxed with density functional theory in VASP, a plane-wave PAW code, using AM05, a GGA functional, with spin. DFT starts from a learned potential's guess (PET-MAD or PET-OMat) where that lies near the starting structure, and from the starting structure too where the guess goes far. A few collinear magnetic orders are tried wherever a moment survives, and the relaxation keeps the starting symmetry unless such an order lowers it. All this is at 0 K, for perfectly ordered crystals, without zero-point energy, spin–orbit coupling, a Hubbard U or long-range dispersion forces. VASP gives the energies, forces and stresses, and our own optimiser moves the atoms and the cell, with the stress corrected for the finite cutoff."}, "values": {"volume_Å3_per_atom": 9.41, "density_g_per_cm3": 4.42, "band_gap_eV": 3.67, "least_direct_gap_eV": 4.66, "magnetic_order": "none"}, "structure": {"cell": {"a": 4.663, "c": 15}, "sites": [["Zn", "6b", 0, 0, 0], ["C", "6a", 0, 0, 0.25], ["O", "18e", 0.2765, 0, 0.25]], "relaxed_in": "AM05", "starting_structure": "a measured one from the Crystallography Open Database", "before_relaxation": {"space_group": "R-3c", "cell": {"a": 4.653, "c": 15.025}, "sites": [["Zn", "6b", 0, 0, 0], ["C", "6a", 0, 0, 0.25], ["O", "18e", 0.2764, 0, 0.25]]}}, "measured": ["Measured at an unlisted temperature: a = 4.653 Å and c = 15.025 Å (American Mineralogist 46, 1283, 1961; COD 9000099). The relaxed volume is 0.3% larger. In the measured cell, the relaxed fractional coordinates put every atom within 0.01 Å of its measured place."], "notes_on_the_results": {"notes": ["Relaxed ZnCO₃: space group R-3c, 10 atoms in the primitive cell, 9.41 Å³ per atom, 4.42 g/cm³", "Neighbours: Zn has 6 O at 2.11 Å [ZnO₆ octahedron]. C has 3 O at 1.29 Å. O has 1 C at 1.29 Å and 2 Zn at 2.11 Å. The shortest Zn–Zn distance is 3.67 Å.", "Elemental C couldn't be calculated in AM05, so there is no formation energy.", "Elemental O couldn't be calculated in AM05, so there is no formation energy.", "Magnetism: no moments survive from a start with parallel spins.", "Band gap (AM05): 3.67 eV, indirect, from the zone-boundary point k = (0, 0.5, 1) to a point near k = (0, 0, 1). The least direct gap is 4.66 eV, at a point near k = (0, 0, 0.64). Here k is in the reciprocal axes of the conventional cell."]}, "run_times": {"this_calculation": ["VASP, AM05 single point, 2 runs (10 atoms): 20 s (4×4×4 k-mesh, spin-polarised, light settings) and 37 s (245 k-points) on 16 vCPUs.", "The learned potential PET-OMat, finite-difference Hessian to precondition DFT's relaxation (10 atoms): 13 s on 4 vCPUs (AMD EPYC).", "VASP, AM05 relaxation (10 atoms, 4×4×4 k-mesh, 3 steps): 45 s on 16 vCPUs (AMD EPYC).", "VASP, AM05 single point with band energies (10 atoms, 108 k-points, bands at 139 k-points): 45 s on 16 vCPUs (Intel Xeon).", "Together these used 40 vCPU-minutes."]}}